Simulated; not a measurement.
{"material": "amorphous SiO₂", "nominal_atomic_percent": {"O": 66.67, "Si": 33.33}, "how_its_cells_were_made": "The learned potential PET-MAD-S 1.6 cooled 6 melts of about 99 atoms (starting temperature 4300 to 4500 K) at 95 to 99 K/ps, with its pressure corrected to DFT's, to 45% of their starting temperature, and then to 300 K in a few ps. VASP, in r²SCAN+rVV10 without spin, then relaxed each glass's atoms and volume at 0 K. Springs kept the hot anions from pairing. So fast a quench leaves more disorder than a real glass has, and the composition may really crystallise or unmix.", "cell": "Number 2 of 6. One cell's values scatter about the glass's.", "atoms_in_the_cell": {"O": 66, "Si": 33}, "structure": {"method": "A learned potential's quench, last relaxed in r²SCAN+rVV10 by our DFT code.", "cubic_cell_side_angstrom": 11.522, "positions_angstrom": {"O": [[6.15, 10.88, 6.35], [1.0, 8.72, 1.63], [5.66, 9.37, 1.72], [11.1, 4.92, 10.74], [1.56, 3.8, 0.68], [4.93, 7.01, 11.02], [3.66, 5.83, 1.65], [7.65, 4.23, 9.12], [6.44, 5.0, 2.13], [3.65, 8.2, 8.96], [3.27, 8.88, 2.75], [9.24, 5.32, 2.67], [10.79, 3.62, 1.53], [7.27, 6.2, 4.55], [4.5, 1.01, 7.58], [1.24, 7.95, 4.24], [9.07, 7.97, 5.77], [5.33, 7.21, 3.1], [0.49, 6.07, 1.35], [5.3, 3.33, 8.55], [5.95, 2.38, 1.87], [11.07, 7.57, 10.97], [4.38, 4.27, 3.67], [3.89, 10.01, 7.16], [7.83, 9.93, 4.65], [7.84, 6.0, 7.09], [1.85, 4.84, 3.21], [3.49, 4.7, 10.79], [8.35, 10.97, 9.43], [11.4, 3.66, 4.51], [4.18, 9.67, 11.12], [10.95, 10.94, 8.58], [6.14, 3.79, 11.16], [3.98, 1.75, 3.42], [6.52, 8.19, 6.13], [1.28, 5.61, 5.63], [10.18, 7.78, 1.93], [9.46, 6.22, 9.12], [7.67, 7.32, 2.2], [3.37, 6.53, 4.37], [8.23, 3.36, 1.18], [1.78, 0.59, 8.36], [2.6, 7.32, 11.21], [9.36, 1.45, 8.25], [9.65, 4.09, 7.55], [4.8, 2.9, 5.86], [0.24, 2.66, 8.04], [5.79, 10.81, 8.94], [2.62, 7.73, 6.56], [1.5, 9.51, 8.09], [10.06, 2.05, 5.98], [9.0, 6.18, 0.19], [10.46, 10.01, 4.69], [9.3, 2.71, 3.48], [4.49, 0.13, 1.41], [11.29, 0.97, 4.02], [1.31, 10.46, 3.66], [2.11, 2.5, 10.06], [2.84, 2.97, 7.66], [0.69, 11.21, 6.18], [6.51, 11.03, 11.36], [9.07, 10.49, 6.9], [5.2, 9.58, 4.3], [3.65, 2.43, 0.72], [2.38, 3.13, 5.03], [6.86, 1.64, 9.79]], "Si": [[0.21, 4.62, 0.69], [3.36, 5.44, 3.17], [4.5, 1.67, 1.87], [9.05, 6.66, 1.75], [6.65, 3.67, 1.19], [5.21, 10.44, 0.61], [6.68, 6.35, 3.03], [4.86, 8.75, 2.97], [1.32, 4.3, 4.64], [6.9, 0.02, 9.87], [3.86, 8.19, 10.55], [10.52, 2.32, 4.47], [7.69, 7.06, 5.88], [9.41, 11.33, 8.26], [0.18, 11.05, 4.65], [0.83, 10.94, 7.78], [1.7, 9.0, 3.07], [4.39, 2.6, 7.42], [2.09, 6.98, 5.24], [5.06, 11.05, 7.52], [3.91, 2.96, 4.5], [6.4, 9.63, 5.36], [0.01, 7.6, 1.04], [6.49, 3.23, 9.66], [1.71, 2.2, 8.52], [10.23, 2.59, 7.49], [2.75, 3.33, 11.27], [8.63, 5.14, 8.22], [2.91, 8.84, 7.68], [9.37, 3.75, 2.25], [10.16, 6.26, 10.57], [9.16, 9.6, 5.53], [3.67, 6.1, 0.07]]}}, "density": {"method": "The volume that VASP's r²SCAN+rVV10 gave after the learned potential's quench.", "known_error": "It was 4% from the measured density (root mean square) in 45 oxide glasses and dense films.", "g_per_cm3": 2.15}, "thermal_conductivity": {"method": "Calculated by the harmonic theory of Allen and Feldman, in r²SCAN+rVV10 without spin, by our plane-wave PAW DFT code. That relaxed the cell's atoms again at its volume, to 0.003 eV/Å, and found its force constants by perturbation theory, at 500 eV and Γ. They were interpolated to 4×4×4 wavevectors, with the long-ranged forces of the Born charges. A mode's diffusivity sums its couplings to the others by the heat flux, and we gave that sum's delta function a Gaussian's standard deviation of 1.5 meV, which is four spacings of the lower half of the modes. The modes have Bose–Einstein statistics, and the structure is frozen at every temperature. Anharmonicity, the long free paths of sound waves, any electrons' heat and a film's interfaces are left out.", "known_error": "It usually reads low, and it failed its check on films. For about 55 bulk oxide glasses at room temperature, it gave a median 0.8 of the measured value, and 0.65 to 1.1 for eight in ten. About a quarter of those were measured as diffusivities, which we multiplied by our own heat capacities. For 19 oxide and nitride films the median was 0.8 too, but that range was 0.5 to 1.6, and it predicted the changes between one laboratory's films no better than assuming none. In–Zn and In–Ga–Zn oxides read 0.45 to 0.75, and no oxide of Hf or Zr could be checked. Other temperatures are nearly unchecked, and the cold values can be much lower still, as Si₃N₄'s was at 100 K.", "at_300_k_w_per_m_k": 0.92, "along_x_y_and_z_at_300_k_w_per_m_k": [0.829, 0.945, 0.987], "by_temperature_w_per_m_k": {"100 K": 0.457, "150 K": 0.636, "200 K": 0.761, "250 K": 0.852, "300 K": 0.92, "400 K": 1.01, "500 K": 1.07, "600 K": 1.11}}, "dielectric_response": {"method": "Perturbation theory in r²SCAN+rVV10 by our DFT code, on a shifted 2×2×2 mesh, with the ions' part from the harmonic modes at Γ. One soft mode can dominate that part in a cell.", "known_error": "These weren't themselves checked against measurements. In 356 oxide cells both constants were a median 2% above those of a method in VASP, whose static constant erred by about 25% against measured oxides. That one was 1.6 to 1.8 times too high for five of nine films with much La or Zr, and only 0.4 to 0.6 of the four highest measured constants, those of Nb₂O₅, SrTa₂O₆, LaLuO₃ and a bismuth borate.", "electronic_dielectric_constant": 2.1, "static_dielectric_constant": 3.64, "mean_born_charges_e": {"O": -1.59, "Si": 3.18}}, "run_times": ["r²SCAN+rVV10 relaxation, perturbation theory with a field and Allen–Feldman sums in our DFT code (99 atoms): 470 s on 16 vCPUs (AMD EPYC)."]}